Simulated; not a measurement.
{"formula": "V4MnFe3", "space_group": "P4/mmm", "property": "Bader charges", "method": {"name": "r²SCAN, with Bader's analysis of the density", "program": "our DFT code", "known_error": "In our tests on over 100 crystals, our DFT code's and VASP's mean charges of an element differed by 0.01 e in the median, and by about 0.3 e at most, in perchlorates, where our DFT code's match a calculation with all the electrons."}, "notes": ["Sites are numbered by element in the order of the structure's list, and are given only where an element's atoms differ by 0.05 e or more.", "A Bader charge is not an oxidation state: in a salt it's usually smaller, and in an alloy it also counts how the atoms share the space.", "Our own script averages the atoms' charges, and gives any maximum of the density on a bond between two like atoms of a non-metal or metalloid to those atoms.", "Electrons between the atoms, as in an electride, count as an atom's unless the density has a maximum there.", "The remaining notes are on the crystal's structure and ground state.", "r²SCAN puts the magnetic metals Cr, Fe and Co too low in energy beside many of their compounds, so one that has been made can seem unstable, most of all where that element is among its competing phases.", "r²SCAN can give a metal moments that are too large, or that the real one lacks, and can choose the wrong order.", "r²SCAN's large moments on V made several metals' volumes over 5% too large in our tests."], "values": {"mean_charges_e": {"V": 0.73, "Mn": -0.56, "Fe": -0.79}, "charges_of_unlike_sites_e": {"V1": 0.69, "V2": 0.78}, "mean_basin_volumes_Å3": {"V": 11.1, "Mn": 14.8, "Fe": 15.0}}, "structure": {"cell": {"a": 2.963, "c": 11.866}, "sites": [["V", "2g", 0, 0, 0.1282], ["V", "2g", 0, 0, 0.3761], ["Mn", "1c", 0.5, 0.5, 0], ["Fe", "1d", 0.5, 0.5, 0.5], ["Fe", "2h", 0.5, 0.5, 0.2502]], "relaxed_in": "r²SCAN", "starting_structure": "a calculated one from the Alexandria database"}, "ground_state": {"method": "r²SCAN", "program": "our DFT code", "energy_above_hull_meV_per_atom": 36, "magnetic_order": "ferrimagnetic"}, "run_times": {"this_property": ["Our DFT code, r²SCAN single point with Bader charges (8 atoms, 864 k-points, spin-polarised): 68 s on 4 vCPUs (AMD EPYC)."]}}